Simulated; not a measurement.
{"series": "The ions of Zn(dmp)X, in the gas", "what_changes": "the ligand X", "about": "These values are gathered from the members' own records, and the series may have further members that aren't given here. A pair of members is compared in the methods that have both. The methods disagree on it if two put it in opposite orders, each by more than any stated margin, and it's otherwise too close to tell if one is within that margin. Signs are counted likewise. A percentage is null where the mean size is within the margin. Agreement between methods doesn't show that they're right.", "quantities": [{"quantity": "the vertical ionisation energy, in eV", "methods_and_checks": ["Single points in PySCF, in a triple-zeta basis with diffuse functions (quadruple zeta for CCSD(T)), on ωB97X-D3(BJ) structures, with a shared spin–orbit shift and, unless the value is vertical, zero-point energy. A member may never have been made. The check that follows covers only the members that are marked as within it. On 58 measured vertical ionisation energies of main-group molecules (all closed-shell, and mostly halides, hydrides and organics), ωB97M-V is off by a mean of 0.14 eV (1.3%), which passes the limit of 3% that was set beforehand, as do its trends."], "members": [{"member": "ZnMe(dmp) (X = Me)", "ωB97M-V": 8.23, "PBE0-D3(BJ)": 7.96, "r²SCAN-D4": 7.81, "B2GP-PLYP-D3(BJ)": 8.15}, {"member": "ZnCl(dmp) (X = Cl)", "ωB97M-V": 8.77, "PBE0-D3(BJ)": 8.47, "r²SCAN-D4": 8.25, "B2GP-PLYP-D3(BJ)": 8.73}, {"member": "Zn(dmp)2 (X = dmp, 3-dimethylaminopropyl)", "ωB97M-V": 7.53, "PBE0-D3(BJ)": 7.18, "r²SCAN-D4": 7.05, "B2GP-PLYP-D3(BJ)": 7.35}], "agreement": {"margin": 0.05, "all methods": {"on_each_member's_sign": {"agree": 3, "disagree": 0}, "on_each_pair's_order": {"agree": 3, "disagree": 0}}, "PBE0-D3(BJ) against ωB97M-V": {"on_each_member's_sign": {"agree": 3, "disagree": 0}, "on_each_pair's_order": {"agree": 3, "disagree": 0}, "mean_difference": -0.307, "mean_absolute_difference_as_percent_of_the_mean_size": 3.8, "mean_absolute_difference_in_changes_between_members_as_percent_of_their_mean_size": 6.5}, "r²SCAN-D4 against ωB97M-V": {"on_each_member's_sign": {"agree": 3, "disagree": 0}, "on_each_pair's_order": {"agree": 3, "disagree": 0}, "mean_difference": -0.473, "mean_absolute_difference_as_percent_of_the_mean_size": 5.8, "mean_absolute_difference_in_changes_between_members_as_percent_of_their_mean_size": 8.1}, "B2GP-PLYP-D3(BJ) against ωB97M-V": {"on_each_member's_sign": {"agree": 3, "disagree": 0}, "on_each_pair's_order": {"agree": 3, "disagree": 0}, "mean_difference": -0.1, "mean_absolute_difference_as_percent_of_the_mean_size": 1.2, "mean_absolute_difference_in_changes_between_members_as_percent_of_their_mean_size": 11.3}}}, {"quantity": "the adiabatic ionisation energy, in eV", "methods_and_checks": ["Single points in PySCF, in a triple-zeta basis with diffuse functions (quadruple zeta for CCSD(T)), on ωB97X-D3(BJ) structures, with a shared spin–orbit shift and, unless the value is vertical, zero-point energy. A member may never have been made. Each ion has the lowest form that any start reached. Other isomers weren't searched for, and may lie lower. The check that follows covers only the members that are marked as within it. On 34 measured adiabatic ionisation energies of main-group molecules (mostly small hydrides, halides and alkyls, and none of Ga, In, Sn or Zn), ωB97M-V is off by a mean of 0.16 eV (1.6%), which passes the limit of 3% that was set beforehand, as do its trends."], "members": [{"member": "ZnMe(dmp) (X = Me)", "ωB97M-V": 7.23, "PBE0-D3(BJ)": 7.06, "r²SCAN-D4": 6.97, "B2GP-PLYP-D3(BJ)": 7.12}, {"member": "ZnCl(dmp) (X = Cl)", "ωB97M-V": 7.97, "PBE0-D3(BJ)": 7.81, "r²SCAN-D4": 7.72, "B2GP-PLYP-D3(BJ)": 7.89}, {"member": "Zn(dmp)2 (X = dmp, 3-dimethylaminopropyl)", "ωB97M-V": 6.56, "PBE0-D3(BJ)": 6.39, "r²SCAN-D4": 6.3, "B2GP-PLYP-D3(BJ)": 6.44}], "agreement": {"margin": 0.05, "all methods": {"on_each_member's_sign": {"agree": 3, "disagree": 0}, "on_each_pair's_order": {"agree": 3, "disagree": 0}}, "PBE0-D3(BJ) against ωB97M-V": {"on_each_member's_sign": {"agree": 3, "disagree": 0}, "on_each_pair's_order": {"agree": 3, "disagree": 0}, "mean_difference": -0.167, "mean_absolute_difference_as_percent_of_the_mean_size": 2.3, "mean_absolute_difference_in_changes_between_members_as_percent_of_their_mean_size": 0.7}, "r²SCAN-D4 against ωB97M-V": {"on_each_member's_sign": {"agree": 3, "disagree": 0}, "on_each_pair's_order": {"agree": 3, "disagree": 0}, "mean_difference": -0.257, "mean_absolute_difference_as_percent_of_the_mean_size": 3.5, "mean_absolute_difference_in_changes_between_members_as_percent_of_their_mean_size": 0.7}, "B2GP-PLYP-D3(BJ) against ωB97M-V": {"on_each_member's_sign": {"agree": 3, "disagree": 0}, "on_each_pair's_order": {"agree": 3, "disagree": 0}, "mean_difference": -0.103, "mean_absolute_difference_as_percent_of_the_mean_size": 1.4, "mean_absolute_difference_in_changes_between_members_as_percent_of_their_mean_size": 2.8}}}, {"quantity": "the peak of the total cross section for ionisation by electrons, in Å²", "methods_and_checks": ["The binary-encounter-Bethe (BEB) model, on PySCF's Hartree–Fock orbitals with its threshold moved to DFT's ionisation energy, or on G₀W₀'s levels from ωB97X-D3(BJ). Both have core potentials beyond Ne. On 13 measured peak cross sections of main-group molecules (etchants, CO2 and halides of Si, Ga, Ge and Sn), BEB on Hartree–Fock's levels is off by a mean of 1.54 Å² (20.6%), and it misses the limits that were set beforehand (20% in values, 50% in their differences, and 85% of those with the right sign). On those 13, BEB on G₀W₀'s levels is off by 22.7%, and misses the limits too. On 7 more (alcohols, oxides of nitrogen and C2H2), which are too few to judge, the two are off by 12.5% and 20.6%, or 16.1% and 19.5% with a rough value for SiMe4."], "members": [{"member": "ZnMe(dmp) (X = Me)", "BEB on Hartree–Fock's levels": 21.0, "BEB on G₀W₀'s levels": 23.1}, {"member": "ZnCl(dmp) (X = Cl)", "BEB on Hartree–Fock's levels": 20.5, "BEB on G₀W₀'s levels": 22.5}, {"member": "Zn(dmp)2 (X = dmp, 3-dimethylaminopropyl)", "BEB on Hartree–Fock's levels": 33.4, "BEB on G₀W₀'s levels": 37.2}], "agreement": {"BEB on G₀W₀'s levels against BEB on Hartree–Fock's levels": {"on_each_member's_sign": {"agree": 3, "disagree": 0}, "on_each_pair's_order": {"agree": 3, "disagree": 0}, "mean_difference": 2.63, "mean_absolute_difference_as_percent_of_the_mean_size": 10.5, "mean_absolute_difference_in_changes_between_members_as_percent_of_their_mean_size": 14.0}}}, {"quantity": "the mean static electronic polarisability, in Å³", "methods_and_checks": ["ωB97M-V without its VV10 term, in PySCF, with all electrons in x2c-TZVPPall and diffuse functions. The polarisability is the electronic part alone, from the dipole in small static fields. The check that follows covers only the members that are marked as within it. On 16 measured polarisabilities (of hydrides, halides, three metallocenes and OsO4), ωB97M-V is off by a mean of 0.31 Å³ (3.6%), which passes the limit of 6% that was set beforehand, as do its trends."], "members": [{"member": "ZnMe(dmp) (X = Me)", "ωB97M-V": 16.2}, {"member": "ZnCl(dmp) (X = Cl)", "ωB97M-V": 16.0}, {"member": "Zn(dmp)2 (X = dmp, 3-dimethylaminopropyl)", "ωB97M-V": 24.4}]}]}